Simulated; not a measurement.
{"formula": "Na2BSO4F3", "space_group": "P-1", "property": "electric field gradients and quadrupole couplings", "method": {"name": "r²SCAN", "program": "dft", "known_error": "In our tests on 74 crystals, 83 quadrupole couplings of various elements lay typically 10% from the measured ones, and within 25% four times in five, though small ones can be far off."}, "notes": ["The gradients are for atoms at rest. Vzz is the tensor's principal value of largest size. A coupling is the size of eQVzz/h, for the isotope's tabulated quadrupole moment Q (Stone, IAEA, INDC(NDS)-0833, 2021). A site's number counts its element's sites in the structure's order.", "The remaining notes are on the crystal's structure and ground state.", "The gap in r²SCAN is typically 20 to 30% too narrow, by our tests."], "caution": "Some of these results are doubtful; see the notes after them.", "values": {"sites": {"Na1": {"Vzz_1e21_V_per_m2": 0.57, "asymmetry": 0.81, "isotope": "23Na", "quadrupole_coupling_size_MHz": 1.43, "highest_NQR_line_MHz": 0.787}, "Na2": {"Vzz_1e21_V_per_m2": 0.44, "asymmetry": 0.7, "isotope": "23Na", "quadrupole_coupling_size_MHz": 1.1, "highest_NQR_line_MHz": 0.595}, "B": {"Vzz_1e21_V_per_m2": -0.25, "asymmetry": 0.28, "Vzz_axis": "towards a neighbouring F", "isotope": "11B", "quadrupole_coupling_size_MHz": 0.247, "highest_NQR_line_MHz": 0.125}, "S": {"Vzz_1e21_V_per_m2": 5.19, "asymmetry": 0.1, "isotope": "33S", "quadrupole_coupling_size_MHz": 8.71, "highest_NQR_line_MHz": 4.36}, "O1": {"Vzz_1e21_V_per_m2": 13.2, "asymmetry": 0.13, "isotope": "17O", "quadrupole_coupling_size_MHz": 8.18, "highest_NQR_line_MHz": 2.45}, "O2": {"Vzz_1e21_V_per_m2": 13.3, "asymmetry": 0.18, "isotope": "17O", "quadrupole_coupling_size_MHz": 8.22, "highest_NQR_line_MHz": 2.45}, "O3": {"Vzz_1e21_V_per_m2": 13.3, "asymmetry": 0.11, "isotope": "17O", "quadrupole_coupling_size_MHz": 8.26, "highest_NQR_line_MHz": 2.47}, "O4": {"Vzz_1e21_V_per_m2": 15.6, "asymmetry": 0.45, "isotope": "17O", "quadrupole_coupling_size_MHz": 9.63, "highest_NQR_line_MHz": 2.79}, "F1": {"Vzz_1e21_V_per_m2": 15.0, "asymmetry": 0.05}, "F2": {"Vzz_1e21_V_per_m2": 14.8, "asymmetry": 0.09}, "F3": {"Vzz_1e21_V_per_m2": 14.8, "asymmetry": 0.16}}}, "structure": {"cell": {"a": 6.567, "b": 6.574, "c": 6.594, "alpha": 83.92, "beta": 66.82, "gamma": 83.27}, "sites": [["Na", "2i", 0.2386, 0.4155, 0.2644], ["Na", "2i", 0.2263, 0.8488, 0.8895], ["B", "2i", 0.3395, 0.8848, 0.3562], ["S", "2i", 0.269, 0.354, 0.775], ["O", "2i", 0.1487, 0.2022, 0.9467], ["O", "2i", 0.1437, 0.4504, 0.6462], ["O", "2i", 0.3501, 0.5031, 0.8702], ["O", "2i", 0.4745, 0.2391, 0.6042], ["F", "2i", 0.1778, 0.9196, 0.5633], ["F", "2i", 0.2593, 0.7812, 0.2316], ["F", "2i", 0.4103, 0.0737, 0.2405]], "relaxed_in": "r²SCAN", "starting_structure": "a calculated one from the Materials Project"}, "ground_state": {"method": "r²SCAN", "program": "dft", "energy_above_hull_meV_per_atom": 0, "magnetic_order": "none"}, "notes_on_the_results": {"notes": ["By Löwdin's projections, B's p orbital along the axis of Vzz holds 0.52 electrons, and the two across it 0.53 each on average. These counts move charge from anions to cations, so they compare only between sites with like neighbours, and to about 0.03 electron. In our tests an imbalance of under 0.2 electron followed the gradient poorly.", "Where the asymmetry is near 1, Vzz's sign and axis say little."]}, "run_times": {"this_property": ["r²SCAN single point with electric field gradients (22 atoms, 150 k-points): 11 s on 16 vCPUs (AMD EPYC).", "r²SCAN single point (22 atoms, 150 k-points): 14 s on 16 vCPUs (AMD EPYC).", "Together these used 6.7 vCPU-minutes."]}}